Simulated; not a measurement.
{"material": "amorphous SiO₂/largely crystalline HfO₂ with an oxide layer of 50% Nb and 50% Ta", "family": "dipole layers between amorphous silica and largely crystalline hafnia", "design": {"dopant": "Nb", "codopant": "Ta", "share": 50}, "added_cations_1e14_per_cm2": {"Nb": 3.63, "Ta": 3.63}, "method": "Learned potentials made this structure. NEP89 quenched the two films, and PET-MAD relaxed them, and then, with every mass set to 25 u, melted the middle of the stack at 5000 K, held it at 3200 K for 4.5 ps, cooled it to 1400 K in 9 ps and then to 100 K, and relaxed it. r²SCAN at 500 eV (PAW, Γ point, dipole correction) then relaxed it for up to 12 steps, towards 0.12 eV/Å. Atoms tagged 0 stayed where the potentials put them, and those tagged 2 moved as one body. The undoped stacks' and crystalline oxides' values were calculated beforehand in the DFT code, with the same PAW files. A threshold shift is the vacuum step of a blank, which is the same stack with a layer of HfO₂, less this stack's.", "check_against_measurements": "This method missed its check: for six elements, differences between mean shifts were 0.32 V off, where 0.25 was allowed and predicting no change gives 0.44. That supports a large change's direction, and not its size. The other quantities are unchecked. No measured shift was compared for Nb.", "limits": "There is no silicon channel, gate metal or fixed charge, and the layer was put at the interface by hand. The potentials have no explicit long-range electrostatics. PET-MAD's energies favour large dipoles more than r²SCAN's do, so it probably exaggerates differences between layers. The slab's free faces can set its gap. The melt's height is fixed by an assumed volume for each oxide, which the added thickness mostly repeats.", "note": "This is one small glass. Its step scatters from glass to glass by 0.6 to 1.2 V, depending on the layer, so only the mean of many is a prediction. A state's shares are as the DFT code divides it among the atoms, and another division would give other shares.", "zero_of_the_shifts": "The blank only adds HfO₂ to HfO₂, which should shift nothing, yet its vacuum step lies 0.26 ± 0.05 V from that of the stack with no layer, for an unknown cause. So the zero of these shifts is unsure by about that much, and those from the blank were mostly more negative than the measured ones. This layer's mean shift is negative from the blank and positive from the stack with no layer, so the calculation doesn't show which way it moves a threshold.", "threshold_shift_of_all_cells_V": {"mean": -0.201, "standard_error": 0.067, "cells": 128, "mean_from_the_stack_with_no_layer": 0.063}, "r2SCAN": {"vacuum_step_hafnia_less_silica_eV": -0.733, "slab_gap_eV": 3.13, "highest_filled_state_shares": {"Si": 0.0, "O": 0.95, "Hf": 0.05, "Nb": 0.0, "Ta": 0.0}, "lowest_empty_state_shares": {"Si": 0.01, "O": 0.31, "Hf": 0.01, "Nb": 0.64, "Ta": 0.03}, "threshold_shift_V": -0.508, "largest_force_left_eV_per_angstrom": 0.102, "dopants": {"Nb": {"effective_coordination_number": 4.48, "oxygen_bond_angstrom": 1.9, "share_of_its_oxygens_on_Si": 0.31, "share_of_its_oxygens_on_Hf": 0.31}, "Ta": {"effective_coordination_number": 4.73, "oxygen_bond_angstrom": 1.915, "share_of_its_oxygens_on_Si": 0.42, "share_of_its_oxygens_on_Hf": 0.32}}, "Si_O_Si_bridges": 42, "oxygens_on_one_Si": 12, "O_O_bonds": 0}, "structure_from_the_learned_potentials": {"cell_angstrom": [10.5, 10.5, 30.0], "elements": "Si Si O O O O Si Si O Si Si Si O O Si O O O O O Si Si Si O Si Si O O Si Si O Si O O O O O Si Si O O O O O O O O O O O Si O Si O O O Si O O O Si O O O O O O O O Si Si O O O O O Hf Hf Hf O O O Hf O O O O O Hf O Hf O Hf O O O O Hf O O Hf O Hf Hf Hf O O Hf Hf O Hf O O O O O Hf O O O O O Hf Hf Hf O Hf O Hf O O O O O O Hf O O O O O Hf O Hf O Nb O O Nb O O O O O O Nb O Ta O O O O Ta O Ta O O O O Ta O Nb", "tags": "1110111010001000001010101001111100010000111001100100101001011110011001011121111112121222212121211222122211121122221211122121211222111122222211211111111111111111111111111111", "positions_angstrom": [[2.831, 9.797, 12.971], [8.108, 1.11, 9.321], [1.743, 5.577, 9.594], [2.651, 1.291, 7.34], [1.202, 9.39, 13.178], [7.692, 8.989, 12.516], [5.571, 5.472, 12.388], [8.625, 1.405, 6.23], [0.942, 5.368, 12.427], [2.862, 2.906, 7.27], [1.826, 6.92, 8.623], [10.411, 3.842, 6.18], [5.911, 5.152, 13.968], [6.499, 3.457, 7.503], [7.624, 4.631, 7.547], [4.256, 3.054, 6.348], [7.015, 5.874, 6.724], [8.949, 10.359, 5.808], [6.261, 6.904, 12.11], [7.37, 8.236, 5.682], [7.827, 9.348, 14.079], [3.783, 0.12, 7.377], [1.994, 3.968, 9.787], [3.461, 9.398, 6.346], [7.686, 7.567, 11.756], [7.291, 8.768, 8.888], [8.755, 1.414, 7.873], [0.962, 4.201, 15.29], [9.88, 4.464, 15.411], [7.674, 4.019, 10.47], [2.546, 0.925, 13.339], [2.534, 4.817, 12.442], [2.096, 7.242, 5.477], [6.136, 8.044, 7.998], [7.091, 1.838, 5.744], [8.997, 6.662, 12.157], [9.135, 4.276, 7.093], [0.604, 6.722, 5.964], [6.324, 7.329, 6.534], [3.176, 3.6, 8.728], [0.268, 1.594, 12.155], [8.135, 7.954, 14.861], [7.488, 2.447, 10.027], [7.843, 4.937, 9.111], [9.776, 2.42, 5.598], [7.663, 7.925, 10.191], [1.746, 8.287, 9.516], [1.421, 3.504, 6.763], [3.222, 7.095, 7.8], [9.075, 4.232, 11.325], [3.409, 7.758, 6.322], [8.639, 8.682, 7.929], [9.762, 5.233, 12.433], [4.869, 7.239, 5.813], [3.936, 5.677, 12.196], [10.0, 7.893, 5.699], [8.78, 8.806, 6.28], [3.218, 9.496, 11.429], [7.026, 10.352, 9.136], [6.367, 4.455, 11.368], [0.385, 1.451, 10.494], [5.238, 2.306, 13.43], [0.739, 2.877, 9.744], [5.224, 0.85, 7.153], [3.758, 9.966, 8.838], [1.527, 0.384, 10.075], [2.577, 3.715, 11.265], [0.204, 5.249, 5.344], [0.657, 6.54, 7.581], [2.572, 9.646, 9.936], [5.748, 2.313, 6.631], [9.449, 0.77, 10.178], [2.81, 9.091, 16.962], [6.305, 2.556, 21.013], [7.962, 2.508, 24.651], [5.575, 9.574, 17.404], [7.491, 5.937, 19.235], [4.9, 4.248, 20.544], [4.92, 7.753, 20.557], [0.878, 0.614, 18.688], [1.084, 2.224, 20.938], [2.713, 6.013, 24.645], [10.134, 7.814, 20.326], [10.404, 2.511, 24.594], [2.901, 4.04, 13.822], [7.964, 6.007, 24.646], [2.706, 9.512, 24.649], [10.358, 7.764, 22.637], [9.109, 7.76, 24.224], [0.972, 6.231, 20.98], [6.522, 9.508, 23.124], [1.058, 7.842, 18.765], [9.11, 0.757, 24.226], [3.502, 7.68, 19.089], [7.635, 4.254, 22.834], [6.257, 4.223, 18.994], [8.998, 2.476, 20.801], [3.856, 0.759, 24.224], [5.108, 0.758, 22.639], [7.637, 0.756, 22.838], [2.354, 2.556, 19.379], [5.109, 7.757, 22.637], [3.856, 7.761, 24.221], [3.859, 4.26, 24.226], [10.153, 0.756, 20.397], [6.243, 9.541, 20.914], [4.466, 5.55, 16.582], [1.273, 6.013, 23.118], [7.192, 9.543, 18.851], [3.781, 5.969, 20.907], [6.522, 6.007, 23.123], [7.636, 7.759, 22.836], [5.108, 4.258, 22.641], [10.36, 0.759, 22.638], [8.952, 9.572, 20.096], [10.405, 6.012, 24.591], [2.34, 5.946, 19.484], [9.075, 1.484, 18.436], [3.807, 2.504, 20.847], [2.386, 7.763, 22.83], [2.388, 0.762, 22.832], [3.751, 9.522, 20.756], [6.522, 2.505, 23.124], [7.548, 2.638, 19.374], [1.27, 9.512, 23.119], [8.743, 4.289, 18.975], [4.91, 0.764, 20.526], [10.4, 9.512, 24.593], [1.273, 2.511, 23.121], [2.711, 2.512, 24.65], [9.018, 7.272, 18.576], [5.347, 7.739, 15.278], [8.934, 6.134, 20.749], [7.281, 6.276, 16.953], [5.147, 9.508, 24.592], [9.11, 4.256, 24.221], [5.153, 2.508, 24.598], [5.155, 6.012, 24.597], [7.958, 9.508, 24.657], [2.387, 4.261, 22.834], [0.984, 9.525, 20.84], [9.992, 4.359, 20.587], [10.359, 4.257, 22.636], [2.441, 9.501, 19.209], [6.57, 10.1, 14.742], [1.767, 7.628, 16.624], [6.428, 0.92, 19.066], [6.283, 5.951, 20.959], [4.968, 9.675, 15.701], [1.454, 2.8, 17.449], [9.322, 4.619, 13.886], [8.282, 9.316, 17.185], [6.377, 7.704, 19.118], [1.042, 4.276, 19.443], [0.608, 0.97, 15.48], [5.885, 6.095, 15.656], [4.162, 0.842, 15.609], [3.765, 2.21, 14.321], [9.118, 10.384, 14.015], [0.133, 8.341, 16.119], [3.452, 0.806, 19.005], [3.768, 9.193, 14.062], [8.9, 7.609, 16.632], [3.707, 3.263, 15.985], [0.008, 1.773, 17.13], [9.696, 5.847, 16.18], [1.947, 5.8, 17.422], [9.401, 3.097, 16.202], [2.423, 6.63, 15.157], [0.344, 0.471, 13.671], [3.486, 4.241, 19.041], [2.632, 4.767, 15.914]]}, "structure_after_r2SCAN": {"cell_angstrom": [10.5, 10.5, 30.0], "elements": "Si Si O O O O Si Si O Si Si Si O O Si O O O O O Si Si Si O Si Si O O Si Si O Si O O O O O Si Si O O O O O O O O O O O Si O Si O O O Si O O O Si O O O O O O O O Si Si O O O O O Hf Hf Hf O O O Hf O O O O O Hf O Hf O Hf O O O O Hf O O Hf O Hf Hf Hf O O Hf Hf O Hf O O O O O Hf O O O O O Hf Hf Hf O Hf O Hf O O O O O O Hf O O O O O Hf O Hf O Nb O O Nb O O O O O O Nb O Ta O O O O Ta O Ta O O O O Ta O Nb", "tags": "1110111010001000001010101001111100010000111001100100101001011110011001011121111112121222212121211222122211121122221211122121211222111122222211211111111111111111111111111111", "positions_angstrom": [[2.962, 9.799, 12.925], [8.122, 1.104, 9.328], [1.761, 5.582, 9.591], [2.651, 1.291, 7.34], [1.34, 9.389, 13.16], [7.794, 9.022, 12.454], [5.618, 5.504, 12.348], [8.625, 1.405, 6.23], [1.008, 5.368, 12.376], [2.862, 2.906, 7.27], [1.826, 6.92, 8.623], [10.411, 3.842, 6.18], [5.933, 5.185, 13.926], [6.499, 3.457, 7.503], [7.624, 4.631, 7.547], [4.256, 3.054, 6.348], [7.015, 5.874, 6.724], [8.949, 10.359, 5.808], [6.346, 6.922, 12.098], [7.37, 8.236, 5.682], [7.936, 9.38, 14.02], [3.783, 0.12, 7.377], [1.999, 3.971, 9.782], [3.461, 9.398, 6.346], [7.766, 7.584, 11.73], [7.291, 8.768, 8.888], [8.755, 1.414, 7.873], [1.131, 4.255, 15.165], [10.054, 4.518, 15.347], [7.7, 4.019, 10.468], [2.685, 0.934, 13.243], [2.606, 4.834, 12.387], [2.096, 7.242, 5.477], [6.136, 8.044, 7.998], [7.091, 1.838, 5.744], [9.086, 6.683, 12.105], [9.135, 4.276, 7.093], [0.604, 6.722, 5.964], [6.324, 7.329, 6.534], [3.176, 3.6, 8.728], [0.339, 1.616, 12.125], [8.268, 7.971, 14.768], [7.514, 2.446, 10.027], [7.843, 4.937, 9.111], [9.776, 2.42, 5.598], [7.7, 7.911, 10.161], [1.73, 8.296, 9.494], [1.421, 3.504, 6.763], [3.222, 7.095, 7.8], [9.105, 4.237, 11.308], [3.409, 7.758, 6.322], [8.639, 8.682, 7.929], [9.827, 5.245, 12.391], [4.869, 7.239, 5.813], [3.988, 5.711, 12.101], [10.0, 7.893, 5.699], [8.78, 8.806, 6.28], [3.285, 9.457, 11.377], [7.026, 10.352, 9.136], [6.388, 4.464, 11.338], [0.41, 1.454, 10.477], [5.39, 2.313, 13.31], [0.745, 2.886, 9.728], [5.224, 0.85, 7.153], [3.758, 9.966, 8.838], [1.556, 0.389, 10.068], [2.62, 3.703, 11.237], [0.204, 5.249, 5.344], [0.657, 6.54, 7.581], [2.58, 9.638, 9.927], [5.748, 2.313, 6.631], [9.476, 0.766, 10.163], [3.081, 9.156, 16.77], [6.572, 2.683, 20.864], [8.241, 2.632, 24.499], [5.769, 9.69, 17.358], [7.773, 6.043, 19.11], [5.18, 4.375, 20.396], [5.197, 7.872, 20.405], [1.129, 0.686, 18.535], [1.351, 2.328, 20.775], [2.991, 6.137, 24.493], [10.408, 7.921, 20.191], [10.683, 2.635, 24.442], [3.033, 4.043, 13.735], [8.243, 6.131, 24.494], [2.984, 9.636, 24.496], [10.636, 7.888, 22.485], [9.387, 7.884, 24.072], [1.255, 6.372, 20.828], [6.8, 9.632, 22.972], [1.335, 7.968, 18.602], [9.388, 0.881, 24.074], [3.785, 7.792, 18.93], [7.914, 4.379, 22.682], [6.534, 4.339, 18.848], [9.26, 2.585, 20.676], [4.135, 0.883, 24.072], [5.387, 0.882, 22.487], [7.916, 0.88, 22.686], [2.634, 2.693, 19.243], [5.387, 7.881, 22.485], [4.135, 7.885, 24.069], [4.137, 4.384, 24.074], [10.415, 0.859, 20.274], [6.509, 9.673, 20.762], [4.647, 5.573, 16.524], [1.551, 6.137, 22.966], [7.456, 9.676, 18.733], [4.059, 6.095, 20.769], [6.801, 6.131, 22.971], [7.915, 7.883, 22.684], [5.387, 4.382, 22.489], [10.638, 0.883, 22.486], [9.224, 9.67, 19.97], [10.684, 6.136, 24.439], [2.622, 6.071, 19.354], [9.328, 1.541, 18.35], [4.073, 2.635, 20.702], [2.665, 7.887, 22.678], [2.666, 0.886, 22.68], [4.025, 9.639, 20.593], [6.8, 2.629, 22.972], [7.821, 2.749, 19.241], [1.548, 9.636, 22.967], [9.026, 4.393, 18.845], [5.169, 0.892, 20.378], [10.679, 9.636, 24.441], [1.552, 2.635, 22.969], [2.99, 2.636, 24.498], [9.313, 7.363, 18.439], [5.512, 7.787, 15.279], [9.212, 6.244, 20.625], [7.501, 6.345, 16.865], [5.426, 9.632, 24.439], [9.388, 4.38, 24.069], [5.432, 2.632, 24.446], [5.433, 6.136, 24.445], [8.236, 9.632, 24.504], [2.666, 4.385, 22.682], [1.265, 9.638, 20.695], [10.264, 4.465, 20.45], [10.638, 4.381, 22.484], [2.71, 9.62, 19.064], [6.678, 10.13, 14.668], [1.98, 7.697, 16.5], [6.681, 1.051, 18.928], [6.558, 6.066, 20.812], [5.08, 9.711, 15.683], [1.691, 2.914, 17.312], [9.415, 4.645, 13.852], [8.501, 9.395, 17.048], [6.678, 7.823, 18.996], [1.333, 4.395, 19.338], [0.804, 1.022, 15.392], [6.054, 6.134, 15.607], [4.323, 0.902, 15.512], [3.923, 2.23, 14.203], [9.26, 10.373, 13.985], [0.342, 8.4, 15.989], [3.704, 0.931, 18.86], [3.926, 9.212, 13.996], [9.099, 7.672, 16.515], [3.905, 3.313, 15.871], [0.251, 1.84, 17.043], [9.914, 5.912, 16.097], [2.13, 5.877, 17.314], [9.604, 3.163, 16.161], [2.628, 6.656, 15.064], [0.472, 0.469, 13.622], [3.764, 4.369, 18.893], [2.794, 4.781, 15.843]]}, "run_times": ["melt and quench of 2 cells with the learned potential PET-MAD, 64 runs (172 atoms): 2,566 to 5,999 s each on 4 vCPUs (AMD EPYC, Intel Xeon).", "r²SCAN relaxation, 128 runs (172 atoms): 135 to 1,030 s each on 16 vCPUs (AMD EPYC, Intel Xeon).", "HSE06 single point, 4 runs (172 atoms): 442 to 1,088 s each on 16 vCPUs (AMD EPYC, Intel Xeon)."]}